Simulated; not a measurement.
{"formula": "PtCuZn6", "space_group": "R-3m", "property": "orbital make-up of the electronic states", "method": {"name": "r²SCAN, with Löwdin's projections of the states", "program": "our DFT code", "known_error": "In our tests on 61 crystals, our DFT code and VASP agreed within 0.05 eV on a centre and 1 point on a share nine times in ten, but another choice of orbitals often changes a share by 10 to 60% of itself, and typically moves a centre by 0.1 eV, or by 0.3 for an early metal's d and 0.7 for a metal's p."}, "notes": ["Our DFT code projects the states on free atoms' orbitals, made orthogonal by Löwdin's method, and our own script averages over energy, so counts and shares are approximate.", "A shell's centre is the mean energy of the middle 80% of its filled states, over all its element's atoms, and its marks are the means around their 10% and 90% points. Its count includes its share of the bonds, so a formally empty shell has one too.", "In our tests against measurement (in arXiv:1505.05245 and arXiv:2007.11150), r²SCAN put the d states of Zn and Cd 1.6 to 3.2 eV too high.", "Energies are from the Fermi level, and states are counted down to −12 eV, or −17 for Zn 3d. A shell may have gaps between its marks, so its centre is a mean and needn't be a level. Weight in a distant band can pull a mark far out, and the centre too.", "Densities of states are of both spins, and are converged to about 5%, except beside narrow peaks and in dips. Those at the Fermi level are averaged over about 0.1 eV, so beside a steep edge they take in its tail.", "These states are calculated without spin–orbit coupling, which would split Pt 5d."], "caution": "Some of these results are doubtful; see the notes after them.", "values": {"filled_shells": {"Pt 5d": {"electrons_per_atom": 9.4, "centre_eV": -3.78, "lower_mark_eV": -6.3, "upper_mark_eV": -2.1}, "Cu 3d": {"electrons_per_atom": 9.8, "centre_eV": -3.58, "lower_mark_eV": -4.5, "upper_mark_eV": -2.9}, "Zn 3d": {"electrons_per_atom": 10.0, "centre_eV": -8.05, "lower_mark_eV": -8.7, "upper_mark_eV": -7.4}}, "states_at_the_fermi_level_per_eV_per_atom": 0.22, "mean_states_per_eV_per_atom_in_ranges_from_the_fermi_level": {"−1.5 to 0 eV": 0.25, "−0.3 to 0 eV": 0.24, "0 to 0.3 eV": 0.21, "0 to 1.5 eV": 0.2}, "shares_at_the_fermi_level_percent": {"Pt 5d": 11, "Cu 3d": 3, "Zn 3d": 2, "the rest": 85}, "states_at_the_fermi_level_per_eV_per_atom_of_its_element": {"Pt 5d": 0.19, "Cu 3d": 0.05, "Zn 3d": 0.005}}, "structure": {"cell": {"a": 4.254, "c": 20.839}, "sites": [["Pt", "3a", 0, 0, 0], ["Cu", "3b", 0, 0, 0.5], ["Zn", "6c", 0, 0, 0.1276], ["Zn", "6c", 0, 0, 0.2508], ["Zn", "6c", 0, 0, 0.3779]], "relaxed_in": "r²SCAN", "starting_structure": "a calculated one from the Alexandria database"}, "ground_state": {"method": "r²SCAN", "program": "our DFT code", "energy_above_hull_meV_per_atom": 86, "magnetic_order": "none"}, "notes_on_the_results": {"notes": ["Within 1.5 eV of the Fermi level the density of states, per eV and atom and averaged over about 0.1 eV, is highest (0.30) at the lower end of that range. Within 1.5 eV of the Fermi level it is lowest (0.19) at +0.65 eV.", "The rest of the states lies in shells that aren't named, such as most elements' outer s, or in no orbital, as between the atoms. At the Fermi level it is so large that the named shells are a poor description. Most metals' empty p shells aren't projected on, so their neighbours' counts and shares take in part of that weight."]}, "run_times": {"this_property": ["Our DFT code, r²SCAN single point with density of states (8 atoms, 10×10×10 k-mesh, 18×18×18 k-mesh for the density of states): 36 s on 16 vCPUs (Intel Xeon)."]}}